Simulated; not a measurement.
{"film": "amorphous In–Ga oxide (In:Ga = 1:2)", "defect": "a doubly ionised oxygen vacancy", "series": "Oxygen vacancies in whole cells of amorphous In–Ga–Zn oxides, from film to film", "method": "Plane-wave PAW DFT in our DFT code, at the one k-point (¼, ¼, ¼) and at the film's own fixed lattice. r²SCAN found the structures, with the middle of a smooth cutoff at 330 eV in the searches and then at 540 eV. HSE06, DD-PBE0 and HISS are single points at those structures, at 510 eV. DD-PBE0 has 1/ε∞ = 0.284 of exact exchange, by the film's calculated ε∞, and HISS is a double range-separated hybrid. An even number of electrons was relaxed without spin, and then tested for a lower magnetic state in r²SCAN, but not in the hybrids. \"HSE06, relaxed\" has each structure converged again in HSE06. The search alone was at the k-point (½, ½, ½). A site is named by the metals about its O in the perfect film. A vacancy's site is the O's place that is left over when all O are matched to those by the least movement. The vacancy was relaxed at every O, and again with each near O halfway into it. Further starts came from a learned potential, which relaxed nine hard shakes at every O, and annealed the 16 lowest sites for 16 ps at up to 900 K. The neutral vacancy was relaxed at every O and about the lowest ionised forms, with metals drawn together, but had no anneal of its own, which may raise the level. A neutral form counts only if it keeps its electrons, though one that gives them to the conduction band may lie lower. A minimum or a hop wasn't kept if its atoms that move over 0.5 Å (16 or more, for a neutral form) form a chain across the cell, and so join their own images. A glass can relax for good when it's disturbed. So at low or limiting minima the defect was undone and the film relaxed, and any gain of over 0.05 eV was added back there, and at each minimum that is nearer to that film than to the first. That test can miss a gain, so a low site may still owe some of its depth to one. It can also find a gain that a form hadn't taken, which puts that form too high. A vacancy's O was put back in its own place and in other holes, 24 of them for the lowest sites. A minimum's chain across the cell was counted from the first film. But once the search had ended, up to two refused minima of charge +2 were tested further, if they lay over 0.05 eV under the lowest and had no chain as counted from a film that had relaxed for good. Each was kept if it stayed that low after more tests for a gain, and also after allowing for its change against plain vacancies in a cell four times as large. A gain that those tests found was also added back at any kept minimum that is nearer to its film than to every earlier one. The table's energies are r²SCAN single points at 540 eV on the search's structures. An O's lowest minimum may also be one that the search for hops came upon, and the low sites were searched hardest. The cell's lowest were relaxed again at 540 eV. A linear fit of ours, of the hybrids' energies to interatomic distances, then picked any further minima of charge +2 that a hybrid might put under the lowest, and up to three of those were converged too. One was passed over if it lay in another relaxed film, or if its own or a neighbour's undoing showed a gain in r²SCAN, or by that fit one of over half its depth in a hybrid. No value is the fit's. A formation energy has the Fermi level at the same method's conduction edge, with the atoms at rest, counts O from ½O₂ and H from ½H₂, and has Kumagai and Oba's correction for a charge's images, as the mean over the cell's converged structures at that charge. The level is the Fermi level at which the lowest forms that were found at the two charges tie, wherever they lie in the cell. It's counted from that edge, so one in the gap is negative. Lengths, charges and harmonic wavenumbers are r²SCAN's. In, Ga and Zn count as bonded to O within 2.65, 2.35 and 2.5 Å, and to H within 2.45, 2.2 and 2.25. A bond to O is broken or made if it passes that by 0.15 Å on both sides.", "film's_making": "The film is modelled by 8 cubic, periodic and stoichiometric cells of 180 atoms, with no surface and no hydrogen of their own. A learned potential cooled each from a melt, at 10 K/ps from 1,900 to 700 K, at no pressure. r²SCAN relaxed the cells to zero pressure, though a cube keeps a shear stress of about 1 GPa, and aged them: it put a vacancy (neutral, and +2) or a proton at each O, or a hydride beside each metal atom, relaxed, undid that and relaxed again, and kept any form that was over 0.04 eV lower with no O–O or metal–metal bond. A wider search can still find lower ones. A sputtered or ALD film isn't made so, and its structure may differ.", "known_errors": "In six cells of different compositions, r²SCAN's search for the ionised vacancy went on with more starts at every O, about 65% more hops and a longer anneal at 1,000 K, which lowered the lowest site in two, by 0.05 and 0.15 eV (2 and 10% of the long-range barrier). None of those cells was of lowered density. A minimum that is nearer to several relaxed films than to the first takes the greatest of their gains, which may be too much. At the search's own sites every method takes r²SCAN's gain, which the lowest has in about a third of the cells. Some of a site's depth in a hybrid may be a gain of the film's that r²SCAN lacks. The remaining tests were of defects at single sites in such films. Forms in five compositions were relaxed again in cells eight times as large, in r²SCAN at the lower cutoff and with no new search. Some bare vacancies then gave their electrons to the band, and fell by 0.4 to 1.5 eV (30% of r²SCAN's gap or more), so the small cell can hold forms that a film wouldn't. They were all three neutral ones whose filled level lay within 0.3 eV of the conduction edge, three of 13 from there to 0.7, and seven of nine at +1 within 0.6, but none of 13 deeper forms. With electrons kept at the defect, 39 levels moved by 0.05 eV (root mean square; 4% of that gap), and 81 formation energies by 0.06, but 20 others, in which more than five atoms move over 0.5 Å, by 0.18 (15%). At the same structures, 16 r²SCAN levels differed in VASP by 0.04 eV, and 40 formation energies by 0.07 (root mean squares; 3 and 5% of the gap). From each method's conduction edge, 29 levels lay on average 0.57 eV higher in r²SCAN than in the RPA with G₀W₀'s edge, and 0.40 higher in HSE06 (19 and 14% of G₀W₀'s gap). DD-PBE0's and HISS's differed from the RPA's by 2 and 5% of it (root mean squares), though their gaps are 17% wider.", "lab_check": "We found no measured thermodynamic level or formation energy of this defect in an amorphous film, so those and their trends with composition are unchecked. In crystalline ZnO, each method makes the vacancy deep, with no stable +1 charge, as is observed. Its filled level's depth there was 32% (1.0 eV) less than its absorption peak's energy in HSE06, which misses our bar of 0.8 eV, and 9 to 11% less in DD-PBE0 and HISS. With no bar set, 53 neutral vacancies' filled levels in amorphous InGaZnO₄ were compared with the mean optical depths of states in two sorts of transistor, which were put down to vacancies only by comparison with DFT. On average HSE06's were 17 and 31% too shallow, DD-PBE0's 36 and 13% too deep, and HISS's within 15%. HSE06's gap of amorphous InGaZnO₄ is 21% under measured ones, and DD-PBE0's and HISS's are 8 to 9% over.", "cell": {"name": "cell 6", "atoms": "In24 Ga48 O108", "side_Å": 13.07, "film's_density_g/cm³": 5.82, "defects_per_cm³": "4e+20"}, "table_in_r²SCAN": {"columns": "the O that was taken out and its metals; after a plain relaxation, the O whose place is vacant, the furthest move of an atom in Å and the energy; and the energy of the lowest minimum that was found with the first O's place vacant. Energies are in eV, over the table's lowest.", "rows": ["72 InGa2 72 1.2 2.38 2.38", "73 Ga3 73 1.8 1.69 1.69", "74 Ga3 74 1.1 0.54 0.51", "75 Ga3 122 1.9 1.34 2.53", "76 InGa2 76 1.4 1.17 1.17", "77 InGa2 77 0.6 1.09 1.09", "78 In2Ga 78 1.2 0.99 0.00", "79 Ga3 79 1.4 3.28 3.28", "80 In2Ga 80 1.3 1.86 1.78", "82 InGa2 82 0.6 1.38 1.35", "83 InGa2 83 1.0 0.93 0.93", "84 In2Ga 165 1.8 0.80 none", "85 In3 85 0.6 2.10 2.08", "86 InGa2 172 2.1 0.97 1.65", "87 In2Ga 87 1.2 1.69 1.69", "88 InGa3 82 2.1 1.38 3.40", "89 InGa2 89 1.0 2.70 2.53", "90 In2Ga2 90 1.8 1.32 1.32", "91 In2Ga 91 0.8 1.21 0.79", "92 Ga2 92 0.5 2.76 1.81", "93 Ga3 93 1.4 0.73 0.44", "94 In2Ga 94 0.6 2.02 2.02", "95 In2Ga 95 0.9 1.79 1.79", "96 In2Ga2 96 0.8 1.80 0.67", "97 Ga3 97 1.1 2.57 2.57", "98 In2Ga2 98 1.2 0.93 0.27", "99 InGa2 99 1.3 1.56 1.13", "100 InGa2 100 0.9 2.15 1.75", "101 InGa2 101 1.1 2.18 1.48", "102 In2Ga 129 2.5 1.53 none", "103 In4 103 1.2 1.59 1.58", "104 InGa2 104 1.2 0.98 0.85", "105 InGa2 105 0.8 2.89 1.61", "106 Ga3 106 1.2 3.09 3.09", "107 InGa2 107 0.9 2.47 2.42", "108 InGa2 108 1.1 2.37 1.27", "109 In2Ga2 109 0.8 2.38 2.27", "110 In2Ga 110 1.1 0.99 0.98", "111 In3Ga 111 0.4 2.03 1.98", "112 Ga3 112 0.8 2.69 1.99", "113 Ga3 113 1.2 1.29 1.21", "114 InGa2 114 1.2 2.12 1.47", "115 InGa2 115 0.8 1.03 0.45", "116 InGa2 116 0.9 2.68 2.31", "117 In3Ga 155 2.6 0.34 none", "118 Ga2 118 1.2 1.00 0.89", "119 InGa2 166 1.4 2.08 2.00", "120 InGa2 120 0.5 1.61 1.11", "121 Ga3 121 0.8 2.40 2.10", "122 Ga3 170 2.1 0.48 0.85", "123 In2Ga2 123 0.5 2.31 2.20", "124 InGa3 124 1.1 0.93 0.79", "125 InGa2 125 0.8 2.54 2.49", "126 In3Ga 155 2.0 0.14 1.27", "127 InGa2 127 1.3 2.28 2.28", "128 InGa2 128 0.8 1.12 0.99", "129 Ga3 129 1.0 1.47 0.71", "130 Ga3 130 1.2 1.72 0.83", "131 InGa3 169 1.8 0.75 none", "132 In2Ga 132 0.4 2.11 1.56", "133 InGa2 133 0.9 3.11 3.11", "134 Ga3 134 1.3 2.01 1.81", "135 Ga3 135 1.0 0.73 0.49", "136 InGa2 136 1.4 2.00 2.00", "137 In2Ga 137 1.2 1.93 1.93", "138 In2Ga 138 1.4 1.88 1.88", "139 In2Ga 139 1.0 2.30 2.30", "140 In2Ga 140 0.6 0.99 0.91", "141 InGa2 141 0.9 2.17 2.17", "142 InGa2 142 1.0 2.26 2.26", "143 In3 143 0.8 1.98 1.87", "144 InGa2 140 1.7 0.91 3.14", "145 In2Ga2 145 0.8 0.78 0.78", "146 InGa2 146 0.8 1.30 1.30", "147 In2Ga 147 1.2 1.60 0.98", "148 In2Ga2 148 0.7 1.45 0.36", "149 In2Ga2 149 1.2 0.93 0.74", "150 InGa2 150 1.2 0.24 0.22", "151 In2Ga 151 1.3 1.88 1.88", "152 InGa2 152 0.9 1.08 0.72", "153 InGa2 177 1.7 2.68 none", "154 In4 154 0.9 1.90 1.90", "155 In2Ga2 155 0.5 0.34 0.14", "156 InGa2 156 1.2 1.28 0.88", "157 In2Ga2 157 0.7 1.75 1.64", "158 InGa2 158 1.5 1.59 1.59", "159 InGa2 159 0.9 2.69 2.69", "160 InGa3 160 0.8 2.21 2.21", "161 InGa2 161 0.8 1.82 1.02", "162 InGa2 162 1.0 1.87 0.87", "163 InGa2 163 0.7 2.67 1.95", "164 InGa2 164 0.8 2.05 1.60", "165 Ga3 165 0.9 0.50 0.50", "166 Ga3 166 1.6 0.45 0.45", "167 In2Ga2 167 0.8 2.02 2.02", "168 InGa2 168 1.0 1.77 1.39", "169 Ga3 169 1.0 0.71 0.59", "170 InGa3 170 1.1 0.48 0.45", "171 InGa2 93 1.4 0.73 0.66", "172 InGa2 172 0.9 0.70 0.55", "173 InGa2 173 1.3 0.88 0.88", "174 InGa2 174 0.9 1.38 0.95", "175 In3 175 0.4 2.07 2.07", "176 In2Ga 176 0.8 3.14 3.14", "177 In2Ga2 177 1.0 2.19 2.19", "178 In2Ga 178 0.8 2.11 1.93", "179 InGa2 155 1.7 0.85 1.57"], "after_a_plain_relaxation": {"mean_eV": 1.64, "standard_deviation_eV": 0.74, "mean_by_metals_eV": {"In3Ga": "0.84 at 3 sites", "InGa3": "1.15 at 5 sites", "In2Ga2": "1.52 at 12 sites", "Ga3": "1.54 at 18 sites", "In2Ga": "1.71 at 18 sites", "InGa2": "1.74 at 44 sites", "In3": "2.05 at 3 sites"}}}, "O_whose_plain_relaxation_failed_or_spanned_the_cell": {"InGa2": 1}, "cell's_gap_eV": {"r²SCAN": 1.98, "HSE06": 3.03, "DD-PBE0": 4.06, "HISS": 4.0, "HSE06, relaxed": 3.09}, "lowest_at_charge_+2": [{"site": "O 78 (In2Ga)", "its_metals_in_the_perfect_film_(and_how_many_O_each_has)": "Ga at 1.87 Å (4 O), In at 2.10 Å (6 O), In at 2.15 Å (6 O)", "film's_change": {"furthest_move": "O by 1.25 Å", "move_over_0.5_Å": "10 O, 3 Ga and 2 In", "bonds_broken": "3 In–O and 5 Ga–O", "bonds_made": "3 In–O and 5 Ga–O"}, "atoms_within_3.5_Å_xyz": "In 0.60 -0.26 -1.62; O -0.75 0.11 1.61; O 1.65 0.73 -0.12; O -1.37 0.45 -1.36; Ga 0.87 1.03 1.52; In -1.92 1.61 0.42; O 0.46 -2.36 -1.11; O -0.18 2.58 1.34; Ga -0.95 -2.88 -0.01; O -0.72 -2.63 1.81; Ga -1.25 -1.18 2.81; O 2.71 -0.97 1.83", "formation_energy_eV": {"r²SCAN": 2.3, "HSE06": 2.55, "DD-PBE0": 3.5, "HISS": 3.72, "HSE06, relaxed": 2.61}}, {"site": "O 78 (In2Ga)", "its_metals_in_the_perfect_film_(and_how_many_O_each_has)": "Ga at 1.87 Å (4 O), In at 2.10 Å (6 O), In at 2.15 Å (6 O)", "film's_change": {"furthest_move": "O by 1.46 Å", "move_over_0.5_Å": "6 O and 4 Ga", "bonds_broken": "3 In–O and 4 Ga–O", "bonds_made": "3 In–O and 3 Ga–O"}, "atoms_within_3.5_Å_xyz": "O -1.10 0.32 -1.38; O -0.73 0.09 1.66; O 1.61 0.82 -0.04; In 0.94 -0.47 -1.59; Ga 0.81 1.14 1.58; In -1.81 1.40 0.24; O 0.36 -2.52 -1.15; O -0.40 2.62 1.47; Ga -0.99 -2.94 0.03; Ga -1.21 -1.23 2.84; O -0.70 -2.68 1.84; O 2.89 -1.54 -1.12", "formation_energy_eV": {"r²SCAN": 2.31, "HSE06": 2.55, "DD-PBE0": 3.48, "HISS": 3.61, "HSE06, relaxed": 2.62}}, {"site": "O 155 (In2Ga2)", "its_metals_in_the_perfect_film_(and_how_many_O_each_has)": "Ga at 1.95 Å (5 O), Ga at 2.06 Å (5 O), In at 2.17 Å (6 O), In at 2.25 Å (7 O)", "film's_change": {"furthest_move": "In by 0.97 Å", "move_over_0.5_Å": "1 In and 1 O", "bonds_broken": "2 In–O", "bonds_made": "2 In–O"}, "atoms_within_3.5_Å_xyz": "O 1.54 -1.08 0.83; O -0.80 1.07 1.79; Ga 0.43 -2.28 0.09; In 1.28 0.75 1.83; Ga -1.88 1.47 0.35; In 1.10 -0.16 -2.18; O -0.05 -1.84 -1.64; O -2.44 -0.06 -0.53; O 1.84 1.91 0.05; O -1.00 2.65 -0.74; O -0.85 0.41 -2.95; O -1.10 -2.76 1.07; Ga -2.24 -0.59 -2.32", "formation_energy_eV": {"r²SCAN": 2.44, "HSE06": 2.52, "DD-PBE0": 3.39, "HISS": 3.35, "HSE06, relaxed": 2.58}}], "lowest_at_charge_0,_from_228_starts": [{"site": "O 147 (In2Ga)", "trapped_electrons": {"of_the_highest_filled_level": "Ga with 3 O has 22% (and gains 0.63 e), In with 4 O has 18% (and gains 0.53 e)", "closest_of_those_metals": "Ga–In at 2.59 Å, against 3.51 in the perfect film"}, "film's_change": {"furthest_move": "O by 1.51 Å", "move_over_0.5_Å": "2 O and 1 Ga", "bonds_broken": "1 Ga–O", "bonds_made": "1 In–O and 2 Ga–O"}, "atoms_within_3.5_Å_xyz": "Ga 0.27 -0.86 0.77; O 1.61 0.08 -0.08; In -1.88 0.51 0.32; In 0.69 0.83 -2.10; O -1.30 1.47 -1.61; O -0.11 -2.67 -0.09; O -0.95 2.46 1.21; O 1.00 -1.37 -2.45; O 0.66 -1.69 2.38; O 1.07 2.85 -1.03; O -3.03 -1.37 -0.26; Ga -1.90 -2.68 -0.72; Ga 3.31 0.61 -0.43; Ga 0.38 2.16 2.63; Ga -0.65 3.37 -0.56", "formation_energy_eV": {"r²SCAN": 2.83, "HSE06": 2.61, "DD-PBE0": 2.68, "HISS": 3.07, "HSE06, relaxed": 2.6}}, {"site": "O 92 (Ga2)", "trapped_electrons": {"of_the_highest_filled_level": "Ga with 3 O has 19% (and gains 0.58 e), Ga with 3 O has 19% (and gains 0.62 e)", "closest_of_those_metals": "Ga–Ga at 2.47 Å, against 3.06 in the perfect film"}, "film's_change": {"furthest_move": "Ga by 0.38 Å"}, "atoms_within_3.5_Å_xyz": "Ga -1.16 0.56 0.89; Ga 0.69 1.46 -0.47; O 2.14 0.43 -0.89; Ga 2.02 -1.54 -0.74; O 2.13 -1.27 1.13; O -2.57 0.98 -0.22; O 0.64 -1.74 -2.11; O 0.17 1.62 -2.38; O -1.86 -0.72 2.09; O -0.94 1.64 2.56; O -1.64 -0.42 -2.70; O 1.96 1.54 2.00; In -1.40 -2.44 -1.81; O -0.50 -3.13 1.32; O -2.78 -2.04 -0.40", "formation_energy_eV": {"r²SCAN": 3.0, "HSE06": 2.83, "DD-PBE0": 2.9, "HISS": 3.24, "HSE06, relaxed": 2.82}}], "level_(+2/0)_from_the_conduction_edge_eV": {"r²SCAN": 0.26, "HSE06": 0.05, "DD-PBE0": -0.36, "HISS": -0.14, "HSE06, relaxed": 0.01}, "methods_agree_on_its_sign": false, "notes": ["The defect was undone at 28 minima of charge +2, and gains of up to 0.60 eV were added back at 5 of all 570."], "run_times": ["rough r²SCAN relaxations of a search, in our DFT code, 138 runs (179 to 180 atoms): 148 to 2,859 s each on 4 vCPUs (AMD EPYC, Intel Xeon).", "relaxations with a learned potential, and not DFT, 2 runs (179 atoms): 97 to 110 s each on one shared H100.", "anneals by molecular dynamics, and relaxations with a learned potential, and not DFT, 2 runs (179 atoms): 343 to 374 s each on one shared H100.", "r²SCAN single points at the search's sites, with the search for lower states, in our DFT code, 8 runs (179 atoms): 20 to 134 s each on one H100.", "r²SCAN relaxation and single point, in our DFT code, 11 runs (179 to 180 atoms): 185 to 576 s each on 8 vCPUs (AMD EPYC, Intel Xeon).", "single points in HSE06, DD-PBE0, HISS, with the search for lower states, in our DFT code, 23 runs (179 atoms): 39 to 78 s each on one H100.", "HSE06 relaxation and single point, in our DFT code, 11 runs (179 to 180 atoms): 23 to 41 s each on one H100.", "single points in HSE06, DD-PBE0, HISS, with the search for lower states, in our DFT code (180 atoms): 1,153 s on 16 vCPUs (Intel Xeon).", "single points in r²SCAN, HSE06, DD-PBE0, HISS, with the search for lower states, in our DFT code (180 atoms): 3,346 s on 32 vCPUs (AMD EPYC).", "single points in HSE06, with the search for lower states, in our DFT code (180 atoms): 42 s on one H100.", "the whole cell's rough r²SCAN force constants, by finite differences, in our DFT code, 20 runs (179 atoms): 136 to 231 s each on one H100.", "r²SCAN saddle search and single point, in our DFT code, 13 runs (179 atoms): 288 to 705 s each on 8 vCPUs (AMD EPYC, Intel Xeon).", "HSE06 saddle search and single point, in our DFT code, 13 runs (179 atoms): 31 to 49 s each on one H100.", "the molecule O₂ in each method, in our DFT code (2 atoms): 44 s on one H200."]}